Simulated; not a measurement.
{"formula": "Th8In", "space_group": "I4/mmm", "property": "Bader charges", "method": {"name": "r²SCAN, with Bader's analysis of the density", "program": "our DFT code", "known_error": "In our tests on over 100 crystals, our DFT code's and VASP's mean charges of an element differed by 0.01 e in the median, and by about 0.3 e at most, in perchlorates, where our DFT code's match a calculation with all the electrons."}, "notes": ["Sites are numbered by element in the order of the structure's list, and are given only where an element's atoms differ by 0.05 e or more.", "A Bader charge is not an oxidation state: in a salt it's usually smaller, and in an alloy it also counts how the atoms share the space.", "Our own script averages the atoms' charges, and gives any maximum of the density on a bond between two like atoms of a non-metal or metalloid to those atoms.", "Electrons between the atoms, as in an electride, count as an atom's unless the density has a maximum there.", "The values leave out spin–orbit coupling."], "values": {"mean_charges_e": {"Th": 0.13, "In": -1.05}, "charges_of_unlike_sites_e": {"Th1": 0.18, "Th2": 0.08}, "mean_basin_volumes_Å3": {"Th": 31.9, "In": 30.5}}, "structure": {"cell": {"a": 10.816, "c": 4.889}, "sites": [["Th", "8h", 0.3359, 0.3359, 0], ["Th", "8i", 0.3297, 0, 0], ["In", "2a", 0, 0, 0]], "relaxed_in": "r²SCAN", "starting_structure": "a calculated one from the Alexandria database"}, "ground_state": {"method": "r²SCAN", "program": "our DFT code", "energy_above_hull_meV_per_atom": 48, "magnetic_order": "none"}, "run_times": {"this_property": ["Our DFT code, r²SCAN single point with Bader charges (9 atoms, 320 k-points): 36 s on 4 vCPUs (Intel Xeon)."]}}